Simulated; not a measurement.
{"formula": "MgF2", "space_group": "P4_2/mnm", "property": "the electronic and static permittivities, Born charges and optical vibrations at Γ", "method": {"name": "the dielectric response, starting from the crystal as relaxed in HSEsol", "program": "our DFT code", "run_in": "HSEsol", "as_run": ["Our DFT code calculated the response to a field and the vibrations at Γ by perturbation theory in HSEsol, for the relaxed crystal."], "by_quantity": ["birefringence: HSEsol, of the electrons alone, at long wavelengths; in size", "refractive index: HSEsol, of the electrons alone, at long wavelengths"], "in_general": "Perturbation theory gives the electronic permittivity and, except in most magnets, the Born charges. Where it can't take the ground state's functional, another stands in. Harmonic vibrations give the ions' part. Against measurements, r²SCAN's electronic permittivity was typically 5% off (HSE06's 2%), at worst 31% high or 66% low, and the top frequency 3%. Across 120 crystals, r²SCAN's static permittivity was typically 4% off below 20, and 21% above. Our DFT code gives the electrons' response and force constants. A repeat uses VASP. Our own scripts take slopes where runs give only forces or Berry phases, impose symmetry and sum rules, find the modes, and apply Gonze and Lee's formulas."}, "notes": ["Our DFT code calculated the response to a field and the vibrations at Γ by perturbation theory in HSEsol, for the relaxed crystal."], "structure": {"cell": {"a": 4.595, "c": 3.034}, "sites": [["Mg", "2a", 0, 0, 0], ["F", "4f", 0.3033, 0.3033, 0]], "relaxed_in": "HSEsol", "starting_structure": "a measured one from the Crystallography Open Database"}, "values": {"electronic_permittivity": 1.94, "static_permittivity": 5.1, "refractive_index": 1.391, "birefringence": 0.012, "lowest_optical_vibration_at_Γ_in_cm⁻¹": 89, "highest_vibration_at_Γ_without_the_longitudinal_shift_in_cm⁻¹": 520, "highest_vibration_at_Γ_with_the_longitudinal_shift_in_cm⁻¹": 630}, "notes_on_the_results": {"notes": ["Electronic permittivity ε∞, with the ions held: 1.92 in the plane of a and b and 1.96 along c, with a mean of 1.94. Well below the gap and above the vibrations, the mean gives a refractive index of 1.391, and the birefringence is 0.012, with the higher index for a field along c.", "Born charges in e, as means over directions: Mg +2.01, F −1.01 (principal values −1.19, −1.04 and −0.79).", "Static permittivity, with the ions free and the cell held: 5.41 in the plane of a and b and 4.60 along c, with a mean of 5.14. Of the 3.21 that the ions add to the mean, 1.40 comes from the vibration at 245 cm⁻¹ (kinetic energy 72% F and 28% Mg), 0.88 from that at 411 cm⁻¹ (61% Mg and 39% F) and 0.78 from that at 461 cm⁻¹ (64% F and 36% Mg). The polar vibrations' mean frequency, weighted by what each adds and taken over inverse squares, is 312 cm⁻¹.", "Optical vibrations at Γ, without the longitudinal shift, in cm⁻¹: 89, 207, 245* (×2), 297 (×2), 300, 411*, 413, 418* (×2), 433, 461* (×2), 520. Those marked * are infrared-active. The lowest one's kinetic energy is 100% F, and the highest one's 100% F. With the field that a long polar wave brings, the highest frequency in any direction is 630 cm⁻¹, and that vibration's kinetic energy is 61% Mg and 39% F."]}, "run_times": {"this_calculation": ["Our DFT code, HSEsol DFPT Γ-point phonons with their ground state (6 atoms, 128 k-points): 2.2 min on 16 vCPUs (Intel Xeon).", "Our DFT code, HSEsol single point (6 atoms, 48 k-points): 8 s on 16 vCPUs (Intel Xeon).", "Our DFT code, HSEsol DFPT permittivity and Born charges with their ground state (6 atoms, 48 k-points): 43 s on 16 vCPUs (Intel Xeon).", "Together these used 49 vCPU-minutes."]}}